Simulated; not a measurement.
{"formula": "LiInMo3O8", "space_group": "P3m1", "property": "orbital make-up of the electronic states", "method": {"name": "r²SCAN+U (U = 2.7 eV on Mo), with Löwdin's projections of the states", "program": "our DFT code", "known_error": "In our tests on eleven compounds of Cr to Ni, VASP's U, which acts on other orbitals than our DFT code's, gave the d states 1 to 9 points more of the valence edge, in one made the lowest empty state another band's, and moved the d states' centre up by up to 0.4 eV and the anion's p down by up to 0.6 in the five where those were compared, while another choice of orbitals often changes a share by 10 to 60% of itself."}, "notes": ["Our DFT code projects the states on free atoms' orbitals, made orthogonal by Löwdin's method, and our own script averages over energy, so counts and shares are approximate.", "A shell's centre is the mean energy of the middle 80% of its filled states, over all its element's atoms, and its marks are the means around their 10% and 90% points. Its count includes its share of the bonds, so a formally empty shell has one too.", "What a shell has below the lowest energy that is counted, as in the 2s bands of N, O and F, is left out, so its count can be short.", "Energies are from the valence-band top, and states are counted down to −12 eV, or −17 for In 5s. A shell may have gaps between its marks, so its centre is a mean and needn't be a level. Weight in a distant band can pull a mark far out, and the centre too.", "The U lowers the filled states of the shell that it acts on and raises the empty ones, so these figures depend on its size.", "The shares of the highest filled and the lowest empty state are means over any states that are degenerate with them. Those within 0.3 eV can differ, since a flatter band nearby can outweigh that state.", "The rest of the states lies in shells that aren't named, such as most elements' outer s, or in no orbital, as between the atoms. Most metals' empty p shells aren't projected on, so their neighbours' counts and shares take in part of that weight.", "These states are calculated without spin–orbit coupling, which would split In 5p.", "The remaining notes are on the crystal's structure and ground state.", "In r²SCAN+U, our DFT code puts Mo₂O₃, of which our lists have no measured sample, 0.2 eV per Mo below a mixture of Mo and MoO₂, with the metal at its fitted energy. VASP, whose U acts on other orbitals, puts it 0.1 eV above. So the energy of a reaction in which trivalent Mo changes its valence is unsure by a few tenths of an eV per Mo, which can bear on the energy above the hull.", "A U works against bonds between atoms of Mo or W, and favours moments in their place. There are such bonds in this crystal, whose energy above the hull may therefore be much too high, unless the competing phases have them too.", "In our tests on oxides, the gap in r²SCAN with a U missed measured ones by 0.5 eV on average, and was about as often too wide as too narrow."], "values": {"filled_shells": {"In 5s": {"electrons_per_atom": 0.5, "centre_eV": -6.11, "lower_mark_eV": -7.4, "upper_mark_eV": -1.9}, "In 5p": {"electrons_per_atom": 0.7, "centre_eV": -4.89, "lower_mark_eV": -6.4, "upper_mark_eV": -1.8}, "Mo 4d": {"electrons_per_atom": 3.9, "centre_eV": -3.4, "lower_mark_eV": -6.2, "upper_mark_eV": -0.2}, "O 2p": {"electrons_per_atom": 4.9, "centre_eV": -3.66, "lower_mark_eV": -5.9, "upper_mark_eV": -1.8}}, "shares_within_0.3_eV_of_the_valence_band_top_percent": {"Mo 4d": 67, "O 2p": 29, "In 5p": 1, "In 5s": 1, "the rest": 3}, "shares_within_0.3_eV_of_the_conduction_band_bottom_percent": {"Mo 4d": 63, "O 2p": 31, "In 5p": 1, "the rest": 4}, "shares_of_the_highest_filled_state_percent": {"Mo 4d": 63, "O 2p": 33, "In 5p": 1, "the rest": 4}, "shares_of_the_lowest_empty_state_percent": {"Mo 4d": 62, "O 2p": 30, "In 5p": 1, "In 5s": 1, "the rest": 5}}, "structure": {"cell": {"a": 5.746, "c": 5.012}, "sites": [["Li", "1a", 0, 0, 0], ["In", "1b", "1/3", "2/3", 0.0326], ["Mo", "3d", 0.8131, 0.1869, 0.5546], ["O", "1a", 0, 0, 0.3607], ["O", "1c", "2/3", "1/3", 0.8363], ["O", "3d", 0.1585, 0.8415, 0.7795], ["O", "3d", 0.5004, 0.4996, 0.3175]], "relaxed_in": "r²SCAN+U (U = 2.7 eV on Mo)", "starting_structure": "a calculated one from the Materials Project"}, "ground_state": {"method": "r²SCAN+U", "program": "our DFT code", "energy_above_hull_meV_per_atom": 72, "magnetic_order": "none"}, "run_times": {"this_property": ["Our DFT code, r²SCAN+U single point with density of states (13 atoms, 5×5×5 k-mesh, 11×11×11 k-mesh for the density of states): 20 s on 16 vCPUs (AMD EPYC)."]}}